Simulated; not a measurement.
{"formula": "TlVO2(SO4)·3H2O", "space_group": "P2_1", "property": "Seebeck coefficient against doping and temperature", "of": {"carriers": "holes"}, "method": {"name": "Boltzmann equation at a constant relaxation time, on HSE06's bands with spin–orbit coupling, as our own script fitted them to its levels and r²SCAN's", "program": "The DFT code and BoltzTraP2 26.3.1", "known_error": "In our only tests with gaps over 1 eV in r²SCAN, on three oxides and TiCoSb, whose gaps reach 2.2 eV, it fell short of all 14 measured coefficients, typically by a third. Our checks add no k-points between the lines that a note describes, so a value can occasionally be off by several times what they show, above all where many bands cross near an edge, as in a supercell."}, "notes": ["Each mass is that of one parabolic band with as many holes and the same conductivity or Seebeck coefficient.", "The values without an axis are for grains of all orientations side by side. In so low a symmetry the axes are the conductivity's principal ones, which are found anew at each doping and temperature.", "While one sign of carrier conducts, the coefficient depends on how the relaxation time changes with energy, and not on its length. The second set of values has scattering in proportion to the density of states, which in doped crystals missed measurements by more, nearly always falling short, and sometimes had the wrong sign.", "Doping only moves the Fermi level in the static crystal's bands, which is crude at 10²¹ per cm³. Phonon drag and polarons are left out, and whether the crystal can be so doped or so heated isn't calculated.", "The remaining notes are on the crystal's structure and ground state.", "In our tests on thirteen oxides of pentavalent V, the gap in r²SCAN was from 13% narrower than the measured one to 30% wider, and more often wider."], "caution": "Some of these results are doubtful; see the notes after them.", "values": {"net_doping_per_cm3": [1e+18, 1e+19, 1e+20, 1e+21], "seebeck_coefficient_microvolt_per_K": {"300 K": [775, 577, 379, 182], "600 K": [803, 605, 406, 202], "900 K": [807, 608, 409, 205]}, "seebeck_coefficient_with_scattering_by_density_of_states_microvolt_per_K": {"300 K": [744, 546, 350, 171], "600 K": [813, 614, 416, 218], "900 K": [823, 625, 426, 224]}, "seebeck_coefficient_by_axis_microvolt_per_K": {"best conducting": {"300 K": [787, 589, 390, 188], "600 K": [805, 606, 407, 203], "900 K": [806, 608, 409, 204]}, "second": {"300 K": [null, null, null, null], "600 K": [null, null, null, null], "900 K": [null, null, null, null]}, "third": {"300 K": [754, 555, 358, 168], "600 K": [800, 601, 403, 202], "900 K": [808, 609, 410, 207]}}, "conductivity_over_relaxation_time_1e18_per_ohm_m_s": {"300 K": [0.003, 0.03, 0.3, 2.8], "600 K": [0.0022, 0.022, 0.22, 2.0], "900 K": [0.0017, 0.017, 0.17, 1.6]}, "conductivity_over_relaxation_time_by_axis_1e18_per_ohm_m_s": {"best conducting": {"300 K": [0.0048, 0.048, 0.48, 4.7], "600 K": [0.0037, 0.036, 0.36, 3.4], "900 K": [0.0028, 0.028, 0.28, 2.6]}, "second": {"300 K": [null, null, null, null], "600 K": [null, null, null, null], "900 K": [null, null, null, null]}, "third": {"300 K": [0.0021, 0.021, 0.21, 1.8], "600 K": [0.0014, 0.014, 0.14, 1.3], "900 K": [0.0011, 0.011, 0.11, 0.98]}}, "fermi_level_below_the_valence_band_top_eV": {"300 K": [-0.17, -0.12, -0.05, 0.01], "600 K": [-0.4, -0.28, -0.16, -0.03], "900 K": [-0.63, -0.45, -0.27, -0.09]}, "conductivity_mass_in_electron_masses": {"300 K": [9.3, 9.3, 9.4, 10], "600 K": [13, 13, 13, 14], "900 K": [17, 17, 17, 18]}, "seebeck_mass_in_electron_masses": {"300 K": [8.9, 8.9, 8.8, 8.2], "600 K": [5.5, 5.5, 5.4, 4.9], "900 K": [3.8, 3.8, 3.7, 3.3]}, "highest_power_factor_over_relaxation_time_1e10_W_per_m_K2_s": {"300 K": 9.3, "600 K": 8.4, "900 K": 6.6}, "doping_at_that_power_factor_per_cm3": {"300 K": 1e+21, "600 K": 1e+21, "900 K": 1e+21}, "seebeck_coefficient_at_that_power_factor_microvolt_per_K": {"300 K": 185, "600 K": 202, "900 K": 205}, "gap_of_these_bands_eV": 4.06}, "structure": {"cell": {"a": 6.212, "b": 9.797, "c": 6.703, "beta": 107.99}, "sites": [["Tl", "2a", 0.1794, -0.0034, 0.1784], ["V", "2a", 0.123, 0.3418, 0.3765], ["H", "2a", 0.0266, 0.1083, 0.6489], ["H", "2a", 0.1906, 0.613, 0.2675], ["H", "2a", 0.2794, 0.5499, 0.6921], ["H", "2a", 0.3252, 0.4161, 0.8177], ["H", "2a", 0.3897, 0.6881, 0.076], ["H", "2a", 0.4694, 0.1968, 0.6903], ["S", "2a", 0.4141, 0.847, 0.7346], ["O", "2a", 0.0449, 0.2895, 0.137], ["O", "2a", 0.0681, 0.5538, 0.2881], ["O", "2a", 0.1821, 0.2006, 0.5164], ["O", "2a", 0.1787, 0.8725, 0.5882], ["O", "2a", 0.2258, 0.4559, 0.6887], ["O", "2a", 0.3777, 0.7097, 0.2134], ["O", "2a", 0.4402, 0.3886, 0.3977], ["O", "2a", 0.4419, 0.7019, 0.7885], ["O", "2a", 0.4609, 0.9341, 0.9186]], "relaxed_in": "r²SCAN", "starting_structure": "a calculated one from the Materials Project"}, "ground_state": {"method": "r²SCAN", "program": "dft", "energy_above_hull_meV_per_atom": 1, "magnetic_order": "none"}, "notes_on_the_results": {"notes": ["The holes are so heavy that they may hop rather than move in bands, which the calculation assumes.", "The bands are r²SCAN's, corrected by a fit to HSE06's own levels at 49 k-points. Near the edges the fit misses a point that is left out of it by about 7 meV, on average.", "The bands have a gap of 4.06 eV, against a gap of 2.97 eV in r²SCAN with spin–orbit coupling.", "Within 0.3 eV of their top, the valence bands have maxima at the zone-boundary point k = (0.5, 0, −0.5) (one valley) and at the zone-boundary point k = (0.5, 0.5, −0.5) (one valley, 0.04 eV lower). Here k is in the reciprocal axes of the conventional cell. Valleys with a barrier of under 15 meV between them count as one. Where two bands cross, the interpolation can make the crossing look like a valley.", "The sums count the calculated bands' states within 1.2 eV of the band edges, with BoltzTraP2's limit on the Fermi function's argument (fd._FD_XMAX) set to 60. For the second set, our script finds the mean squared velocity at each energy in bins of 0.005 meV, on up to eight randomly shifted k-meshes.", "BoltzTraP2 interpolated the bands from 648 k-points that symmetry leaves distinct, and misses further points near the edges by about 1 meV. The crystal's lattice planes lie up to 9.8 Å apart, so each k-point near a band edge was put on a line of 16 across the zone, at right angles to those planes. As a check, the sums were repeated with lines of half as many, and with a Fourier series that is smoother from one line to the next, each time with other random shifts. That changes the given tables of Seebeck coefficients and conductivities by 2% or less, with a coefficient's size taken as at least 86 μV/K and at most 500. Any that it changes by over 5%, or doesn't give, is null, as is an axis's coefficient wherever its conductivity is. So is any mass or power factor that rests on one, or itself changes by over 10%, or whose best doping isn't settled.", "The highest power factor is sought among the dopings of 10¹⁷ to 10²¹ per cm³ that give the coefficient the carriers' own sign, and leave the Fermi level within 0.5 eV of the gap. At 600 and 900 K it is still rising at one of those limits."]}, "run_times": {"this_property": ["r²SCAN+SOC single point with band energies, 5 runs (36 atoms, 24 k-points): from 46 s (bands at 7 k-points) to 2.8 min (bands at 63 k-points) on 16 vCPUs (Intel Xeon), summing to 7.0 min.", "Gaussian-process model of a hybrid's correction to the bands, 4 runs: 1 to 3 s each on 4 vCPUs (AMD EPYC), summing to 9 s.", "HSE06+SOC single point with band energies, 6 runs (36 atoms, 12 k-points, light settings): from 79 s (bands at 6 k-points) to 4.3 min (bands at 9 k-points) on 32 vCPUs, summing to 19 min.", "r²SCAN+SOC single point with band energies, 7 runs (36 atoms, 24 k-points): from 86 s to 2.5 min (both of those: bands at 74 k-points) on 16 vCPUs (Intel Xeon), summing to 13 min.", "BoltzTraP2, band interpolation and Boltzmann transport, 3 runs (36 atoms, 32 bands): from 24 s (360 irreducible k-points) to 32 s (648 irreducible k-points) on 4 vCPUs (AMD EPYC), summing to 82 s.", "BoltzTraP2, band interpolation and search for valleys (36 atoms, 32 bands, 139 irreducible k-points): 3 s on 4 vCPUs (AMD EPYC).", "Together these used 15 vCPU-hours."]}}